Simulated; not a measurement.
{"formula": "LaIrZn", "space_group": "Pnma", "property": "relaxed structure and formation energy", "method": {"name": "r²SCAN", "program": "our DFT code", "known_error": "On alloys and other crystals with few anions or none in our tests, it missed measured formation enthalpies by 0.05 eV per atom and volumes by 1.5% on average. Its competing phases and elements may have used any of our builds. Put on one zero, their energies agreed within 0.13 meV per atom in nine of ten, but about one magnetic run in fifty ended in another state."}, "notes": ["A learned potential took the relaxation's first steps, and DFT finished it. No distortion of lower symmetry was looked for, except any that an order of spins or orbitals brings, so the crystal may be unstable against one.", "The values with spin–orbit coupling rest on a further run, with no atom moved. All the others leave it out. In our tests on six compounds, our DFT code and VASP differed by 0.01 eV per atom on average in the coupling's effect on the formation energy.", "The hull is built from a list of measured and predicted phases of these elements, in the same method. Most of those were relaxed by a learned potential and then loosely by DFT, which in a few left the potential's cell as it was.", "In our tests the cohesive energies of 22 transition metals missed by 0.4 eV per atom on average, and a compound carries its elements' errors in proportion.", "The states at the Fermi level are averaged over about 0.1 eV.", "The formation energy is relative to double hcp La, fcc Ir and hcp Zn."], "values": {"formation_energy_eV_per_atom": -0.673, "energy_above_hull_meV_per_atom": 8, "cohesive_energy_eV_per_atom": 4.85, "band_gap_eV": 0.0, "states_at_fermi_level_per_eV_per_atom": 0.46, "unenhanced_sommerfeld_coefficient_mJ_per_K2_per_mol_of_atoms": 1.09, "density_g_per_cm3": 10.61, "volume_Å3_per_atom": 20.69, "magnetic_order": "none", "formation_energy_with_spin_orbit_eV_per_atom": -0.65, "band_gap_with_spin_orbit_eV": 0.0, "states_at_fermi_level_with_spin_orbit_per_eV_per_atom": 0.47, "dimensions_of_bonding": 3, "is_polar": false, "nearest_neighbours_Å": {"Ir–Zn": 2.66, "La–Ir": 3.01}, "neighbours": {"La": "5 Ir (2 at 3.01 and 3 at 3.04 Å), 6 Zn at 3.18 to 3.50 Å and 4 La (2 at 3.74 and 2 at 3.77 Å)", "Ir": "4 Zn (2 at 2.66, 1 at 2.73 and 1 at 2.78 Å) and 5 La (2 at 3.01 and 3 at 3.04 Å)", "Zn": "4 Ir (2 at 2.66, 1 at 2.73 and 1 at 2.78 Å), 2 Zn at 3.08 Å and 6 La at 3.18 to 3.50 Å"}, "lowest_mixture_of_other_formulas": [{"formula": "La2Ir2Zn", "space_group": "C2/c", "share_of_atoms": 0.556, "formation_energy_eV_per_atom": -0.731, "structure_is_from": "OQMD"}, {"formula": "LaIrZn2", "space_group": "Pnma", "share_of_atoms": 0.444, "formation_energy_eV_per_atom": -0.572, "structure_is_from": "Alexandria"}], "energy_above_that_mixture_meV_per_atom": -13}, "structure": {"cell": {"a": 7.181, "b": 4.177, "c": 8.276}, "sites": [["La", "4c", 0.0321, 0.25, 0.1879], ["Ir", "4c", 0.2652, 0.25, 0.8815], ["Zn", "4c", 0.1398, 0.25, 0.5633]], "relaxed_in": "r²SCAN", "before_relaxation": {"source": "a guess, made by putting other elements into another crystal's structure, and relaxing or resizing it with learned potentials", "space_group": "Pnma", "cell": {"a": 7.194, "b": 4.156, "c": 8.304}, "sites": [["La", "4c", 0.0415, 0.25, 0.1831], ["Ir", "4c", 0.2608, 0.25, 0.8801], ["Zn", "4c", 0.1294, 0.25, 0.5609]]}}, "notes_on_the_results": {"notes": ["The crystal lies 8 meV per atom above another structure of this formula, one built by analogy with a form of LaRhZn, in space group Pnma too but with its atoms arranged differently. That structure has a formation energy of −0.681 eV per atom and 20.7 Å³ per atom, and is listed with 24 atoms in its primitive cell. On its own mesh of k-points, that structure's gap is zero in r²SCAN.", "The relaxed crystal is itself among the listed phases, one built by analogy with a form of CeAuZn.", "No lower state came from starting with parallel or opposed spins."]}, "run_times": {"relaxation_and_ground_state": ["The learned potential PET-MAD, first guess at the structure, which DFT may not use (12 atoms): 12 s on 4 vCPUs (AMD EPYC).", "Our DFT code, r²SCAN single point, 8 runs (12 atoms): from 14 s (144 k-points, light settings) to 44 s (144 k-points, spin-polarised, light settings) on 4 vCPUs (AMD EPYC), summing to 3.7 min.", "Our DFT code, r²SCAN single point, 4 runs: from 10 s (12 atoms, 360 k-points) to 33 s (24 atoms, 96 k-points, spin-polarised, light settings) on 16 vCPUs (AMD EPYC), summing to 69 s.", "Our DFT code, r²SCAN relaxation (12 atoms, 168 k-points, 6 steps): 9 s on 16 vCPUs (AMD EPYC).", "Our DFT code, r²SCAN single point with band energies (12 atoms, 200 k-points, bands at 186 k-points): 19 s on 16 vCPUs (AMD EPYC).", "Our DFT code, r²SCAN single point with density of states (12 atoms, 72 k-points, 576-point k-mesh for the density of states): 15 s on 16 vCPUs (AMD EPYC).", "Our DFT code, r²SCAN+SOC single point with density of states (12 atoms, 72 k-points, 576-point k-mesh for the density of states): 40 s on 16 vCPUs (AMD EPYC).", "Together these used 56 vCPU-minutes."]}}